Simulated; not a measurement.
{"formula": "Bi4Ge3O12", "space_group": "I-43d", "property": "the elastic constants, and the bulk, shear and Young's moduli", "method": {"name": "small strains, starting from the crystal as relaxed in revPBE+D3", "program": "our DFT code", "run_in": "revPBE+D3", "as_run": ["Our DFT code strained the relaxed crystal, in revPBE+D3."], "in_general": "The cell is strained slightly along each independent direction, its atoms are relaxed, and the elastic constants are read from the stresses, in the ground state's own method and magnetic order. The moduli are Hill's means for a dense polycrystal at 0 K. They say how a perfect crystal gives at first, and nothing of when it yields or breaks. Our DFT code, VASP or ABINIT gives the forces and stresses, and our own scripts fit the constants to them. Outside our DFT code they also relax the atoms, and they correct VASP's stress for its cutoff."}, "notes": ["Our DFT code strained the relaxed crystal, in revPBE+D3."], "structure": {"cell": {"a": 10.546}, "sites": [["Bi", "16c", 0.0841, 0.0841, 0.0841], ["Ge", "12a", 0.375, 0, 0.25], ["O", "48e", 0.0402, 0.1255, 0.6765]], "relaxed_in": "revPBE+D3", "starting_structure": "a measured one from the Crystallography Open Database"}, "values": {"bulk_modulus_in_GPa": 55, "shear_modulus_in_GPa": 43, "Young's_modulus_in_GPa": 102}, "notes_on_the_results": {"notes": ["Elastic constants in GPa (atoms relaxed under strains of about 1%): C₁₁ = 117, C₁₂ = 24.8, C₄₄ = 40.5.", "A polycrystal, by Hill's mean: bulk modulus 55.5 GPa, shear modulus 42.6 GPa, Young's modulus 102 GPa, Poisson's ratio 0.19."]}, "run_times": {"this_calculation": ["Our DFT code, revPBE+D3 relaxation in a fixed cell for the elastic constants, 3 runs (38 atoms, 32 k-points): from 11 s (2 steps) to 91 s (6 steps) on 16 vCPUs (AMD EPYC), summing to 3.1 min."]}}